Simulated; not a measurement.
{"formula": "Ba2NiPdZn6", "space_group": "Fm-3m", "property": "electric field gradients and quadrupole couplings", "method": {"name": "r²SCAN", "program": "dft", "known_error": "In our tests on 74 crystals, 83 quadrupole couplings of various elements lay typically 10% from the measured ones, and within 25% four times in five, though small ones can be far off."}, "notes": ["The gradients are for atoms at rest. Vzz is the tensor's principal value of largest size. A coupling is the size of eQVzz/h, for the isotope's tabulated quadrupole moment Q (Stone, IAEA, INDC(NDS)-0833, 2021)."], "structure": {"cell": {"a": 9.607}, "sites": [["Ba", "8c", 0.25, 0.25, 0.25], ["Ni", "4a", 0, 0, 0], ["Pd", "4b", 0.5, 0.5, 0.5], ["Zn", "24e", 0.242, 0, 0]], "relaxed_in": "r²SCAN", "starting_structure": "a calculated one from the Alexandria database"}, "values": {"sites": {"Ba": {"Vzz_1e21_V_per_m2": 0.0}, "Ni": {"Vzz_1e21_V_per_m2": 0.0}, "Pd": {"Vzz_1e21_V_per_m2": 0.0}, "Zn": {"Vzz_1e21_V_per_m2": -12.3, "asymmetry": 0.0, "Vzz_axis": "along ⟨100⟩ (along its bonds to Ni and Pd)", "isotope": "67Zn", "quadrupole_coupling_size_MHz": 36.2, "highest_NQR_line_MHz": 10.8}}}, "ground_state": {"method": "r²SCAN", "program": "dft", "energy_above_hull_meV_per_atom": 57, "magnetic_order": "none"}, "notes_on_the_results": {"notes": ["Among the atoms of Zn, Vzz lies along 3 different directions."]}, "run_times": {"this_property": ["r²SCAN single point with electric field gradients, 2 runs (10 atoms): 19 s (1,024 k-points) and 27 s (12×12×12 k-mesh) on 4 vCPUs (AMD EPYC)."]}}